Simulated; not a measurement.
{"formula": "Rb3Sc2NpTe6", "space_group": "C2/m", "property": "magnetic ordering temperature, exchange couplings and magnons", "method": {"name": "r²SCAN linear response, with a classical Monte Carlo", "program": "The DFT code and UppASD 6.0.2", "known_error": "Our tests had too few crystals with such spins to give its error."}, "notes": ["These values belong to the calculated collinear order, which may well not be the real one, and another order would have others.", "The spins are turned slightly, with all the electrons free to relax, and the energy is mapped on E = −Σ J e·e over pairs of unit vectors, so a positive J favours parallel spins.", "The response is on a k-mesh of 40 points, with 252 empty bands and a smearing of 0.05 eV.", "The Curie–Weiss temperature is much rougher than an ordering temperature, and can have the wrong sign where couplings compete.", "With the same couplings, quantum spins S would have mean-field and Curie–Weiss temperatures (S + 1)/S times as large as these classical ones.", "The remaining notes are on the crystal's structure and ground state.", "A partly filled 5f shell has several states in r²SCAN, and a calculation can end in one that is up to 0.1 eV per atom above the lowest, with another gap and another ranking of the magnetic orders.", "The ground state's moments on neptunium are the spins alone, without the orbital moments that spin–orbit coupling brings. The real moments on neptunium, and their order, may be quite different, or they may vanish.", "With moments on an open 5f shell, the gap in r²SCAN+rVV10 was typically one to two thirds of HSE06's in our tests, both without spin–orbit coupling, which may narrow them.", "With spin–orbit coupling a gap in r²SCAN+rVV10 is usually too narrow, so it needn't be nearer the real one than the gap without.", "r²SCAN+rVV10 can choose the wrong magnetic order, or give one to a crystal that really has none."], "caution": "Some of these results are doubtful; see the notes after them.", "values": {"neel_temperature_K": null}, "structure": {"cell": {"a": 7.629, "b": 13.232, "c": 8.789, "beta": 106.93}, "sites": [["Rb", "2a", 0, 0, 0], ["Rb", "4g", 0, 0.3392, 0], ["Sc", "4h", 0, 0.1675, 0.5], ["Np", "2d", 0, 0.5, 0.5], ["Te", "4i", 0.2139, 0, 0.6944], ["Te", "8j", 0.241, 0.3245, 0.6969]], "relaxed_in": "r²SCAN+rVV10", "starting_structure": "a calculated one from the Alexandria database"}, "ground_state": {"method": "r²SCAN+rVV10", "program": "dft", "energy_above_hull_meV_per_atom": 11, "magnetic_order": "antiferromagnetic"}, "notes_on_the_results": {"notes": ["Because of the f moments of Np, none of the figures below is given as a value.", "In this calculation it is an insulator. Its spins are Np 4.00 μB, with what they induce around them. Spin–orbit coupling is left out, and the functional describes the f moments of Np badly, so what follows may be far from the truth.", "The chief couplings in meV, each with the first atom's number of such neighbours and how their spins lie: Np–Np −0.07 (2 at 7.63 Å, opposed), +0.01 (4 at 7.63 Å, half opposed).", "All of one atom's couplings add up to: Np +0.17 meV. In such a sum each counts as positive where it favours this order. The model fades them out between 7 and 14 Å, and each sum is of the faded ones, though the chief couplings are given whole. Pairs that the crystal's symmetry relates have different couplings in this order, which no Heisenberg model on a rigid lattice would give. The couplings are therefore averaged for all but the magnons, and then add up to: Np −0.02 meV. In the model, parallel spins lie 0.02 meV per spin above this order, with the structure held.", "Cooled in UppASD, the model ends in another collinear order, 0.07 meV per spin below this order. In that state the Np–Np pairs at 7.63 Å that are parallel in this order have a mean cosine of −1.00, and the Np–Np pairs at 7.63 Å that are opposed in this order have a mean cosine of 0.00.", "In a classical Monte Carlo (UppASD) the cooled state orders at 0.27 K, against 0.43 K in mean field. That state isn't the collinear order that was calculated. Couplings from small turns may not hold so far from the calculated order, so they suggest only that turning some spins would lower it. The Curie–Weiss temperature is −0.25 K for these classical spins.", "In our tests this response put near neighbours' couplings up to about 4 meV too far in favour of the order that it started from. With couplings as weak as these, that can decide whether the order is stable, and raise its temperature and its magnons' energies and speeds.", "The remaining notes are on the crystal's structure and ground state.", "In its magnetic order, a distortion strains the crystal by up to 0.2%, which is averaged out in the structure that is given.", "The ground state's band edges weren't searched for again with spin–orbit coupling, so its gap with that may be too wide."]}, "run_times": {"this_property": ["r²SCAN single point (24 atoms, 18 k-points, spin-polarised, light settings): 45 s on 16 vCPUs (Intel Xeon).", "r²SCAN single point with exchange couplings (24 atoms, 40 k-points, spin-polarised): 17 min on 32 vCPUs (Intel Xeon).", "UppASD, classical Heisenberg Monte Carlo temperature scan with the model's ground state and spin waves (2 spins and 30 couplings per cell, supercells of some thousands of spins): 35 s on 16 vCPUs (AMD EPYC).", "Together these used 9.3 vCPU-hours."]}}